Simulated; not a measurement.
{"formula": "BaAcF5", "space_group": "C2/c", "property": "band gap", "method": {"name": "HSE06, without phonons or spin–orbit coupling, but for the values that name the coupling", "program": "dft"}, "notes": ["The change that spin–orbit coupling makes to the gap is from HSE06 made self-consistent with it.", "Coordinates of k are in the reciprocal axes of the conventional cell."], "structure": {"cell": {"a": 4.582, "b": 17.1, "c": 6.228, "beta": 92.52}, "sites": [["Ba", "4e", 0, 0.1804, 0.25], ["Ac", "4e", 0, 0.4232, 0.25], ["F", "4e", 0, 0.8679, 0.25], ["F", "8f", 0.0081, 0.3085, 0.9958], ["F", "8f", 0.2398, 0.4576, 0.6061]], "relaxed_in": "r²SCAN", "starting_structure": "a guess, made by putting other elements into another crystal's structure, and relaxing or resizing it with learned potentials"}, "values": {"band_gap_eV": 8.7, "gap_type": "indirect, but nearly direct", "valence_top_at": "zone-boundary point k = (0, 1, 0)", "conduction_bottom_at": "Γ", "least_direct_gap_eV": 8.71, "least_direct_gap_at": "Γ", "band_gap_with_spin_orbit_eV": 8.53, "gap_type_with_spin_orbit": "direct, or nearly so", "least_direct_gap_with_spin_orbit_eV": 8.53}, "ground_state": {"method": "r²SCAN", "program": "dft", "energy_above_hull_meV_per_atom": 55, "band_gap_eV": 7.45, "band_gap_with_spin_orbit_eV": 7.33, "magnetic_order": "none"}, "notes_on_the_results": {"on_the_method": {"known_error": "In our tests on 19 halides to which it gave over 6 eV, HSE06 was 2 eV narrower than the measured gap on average."}}, "run_times": {"this_property": ["HSE06 single point with band energies (14 atoms, 36 k-points, bands at 4 k-points): 24 s on 16 vCPUs (Intel Xeon).", "HSE06 single point (14 atoms, 36 k-points): 20 s on 16 vCPUs (Intel Xeon).", "HSE06+SOC single point (14 atoms, 36 k-points): 7.6 min on 32 vCPUs (Intel Xeon).", "Together these used 4.2 vCPU-hours."]}}